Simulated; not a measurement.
{"formula": "SrGa2O4", "space_group": "P2_1/c", "property": "point defect", "of": {"defect": "Ga vacancy", "site": ["Ga", "4e", 0.3486, 0.1371, 0.5677]}, "method": {"name": "r²SCAN supercell at one k-point, searched from several starting structures in PBEsol, corrected for its size, and set against HSE06's band edges, with the energies of the states that are stable or nearly so from a larger supercell of 224 atoms", "program": "VASP 6.6.1, with our DFT code for the band edges and the permittivity, and pydefect 0.10.1 for the correction", "known_error": "This sort of defect wasn't checked systematically, but donors' levels deeper than 0.1 eV were 0.4 eV from measured ones on average, and anion vacancies' 0.6 eV; formation energies were 0.5 eV off for Schottky and Frenkel pairs, nearly all in halides, and a like calculation of neutral oxygen vacancies was 0.8 eV off; those tests had no larger supercell."}, "notes": ["The remaining notes are on the crystal's structure and ground state.", "The gap in r²SCAN is typically 20 to 30% too narrow, by our tests."], "caution": "Some of these results are doubtful; see the notes after them.", "values": {"host_band_gap_eV": 4.53, "stable_charges": [2, 1, 0, -1, -3], "further_charges_may_be_stable": true, "transition_levels": [{"charges": "+2/+1", "above_valence_band_eV": 1.05, "below_conduction_band_eV": 3.47}, {"charges": "+1/0", "above_valence_band_eV": 1.59, "below_conduction_band_eV": 2.93}, {"charges": "0/-1", "above_valence_band_eV": 1.81, "below_conduction_band_eV": 2.72}, {"charges": "-1/-3", "above_valence_band_eV": 2.8, "below_conduction_band_eV": 1.73}], "formation_energy_with_fermi_level_at_valence_band_top_eV": {"+2": 2.01, "+1": 3.06, "0": 4.66, "-1": 6.46, "-2": 9.4, "-3": 12.06}, "formation_energy_with_fermi_level_in_mid_gap_eV": 4.2, "growth_for_these_energies": {"favours_the_defect": "most", "chemical_potentials_from_elements_at_0_K_eV": {"Ga": -3.8}, "in_equilibrium_with": ["O₂ gas at 1000 K and 1 bar", "solid Sr₃Ga₄O₉ from the Materials Project"]}, "opposite_growth": {"chemical_potentials_from_elements_at_0_K_eV": {"Ga": 0.0}, "in_equilibrium_with": ["elemental Ga"], "adds_to_formation_energy_eV": 3.8}, "unpaired_electrons": {"+2": 1, "+1": 0, "0": 1, "-1": 0, "-3": 0}}, "structure": {"cell": {"a": 8.119, "b": 10.752, "c": 12.002, "beta": 131.05}, "sites": [["Sr", "4e", 0.2035, 0.1532, 0.1994], ["Sr", "4e", 0.2208, 0.6089, 0.2256], ["Ga", "4e", 0.1683, 0.1144, 0.905], ["Ga", "4e", 0.2585, 0.6142, 0.9296], ["Ga", "4e", 0.3486, 0.1371, 0.5677], ["Ga", "4e", 0.4025, 0.6348, 0.593], ["O", "4e", 0.0829, 0.5353, 0.7498], ["O", "4e", 0.1056, 0.2413, 0.4542], ["O", "4e", 0.1852, 0.7164, 0.4163], ["O", "4e", 0.2449, 0.5197, 0.0524], ["O", "4e", 0.3165, 0.0266, 0.0794], ["O", "4e", 0.3144, 0.1165, 0.8355], ["O", "4e", 0.4524, 0.135, 0.472], ["O", "4e", 0.4637, 0.7176, 0.7516]], "relaxed_in": "r²SCAN", "starting_structure": "a calculated one from the Materials Project"}, "ground_state": {"method": "r²SCAN", "program": "our DFT code", "energy_above_hull_meV_per_atom": 0, "magnetic_order": "none"}, "notes_on_the_results": {"notes": ["Charges from +3 to −3 were calculated, in a supercell of 112 atoms whose images lie 12.0 Å apart. There, at one mean-value k-point, away from Γ, VASP relaxed 168 defect structures with PBEsol, and then, with r²SCAN, the best at each charge that the defect held. A relaxation stops, often at its first step in the second functional, once it is predicted to gain under 4 meV more in the first or 8 meV in the second, and that gain is counted. One that runs out of steps may have up to 50 meV left. The size correction (after Kumagai and Oba) uses a static permittivity of 8.9 to 13.2 by axis. Each of three sites of Ga had its own search through the charges. The numbers here are for the site Ga3, on which the defect costs least in r²SCAN, to within 0.1 eV, in mid-gap. Of the four sites that Ga has, only three were calculated.", "Aligned by the mean electrostatic potential, HSE06's valence-band top lies 0.80 eV below r²SCAN's, and its conduction-band bottom 0.33 eV above r²SCAN's, whose gap is 3.39 eV with the supercell's settings. Unless it is said below, a deep level stays put while those edges move, so its depth changes by that edge's shift.", "With r²SCAN, VASP also relaxed the states that are stable or nearly so in a larger supercell, of 224 atoms whose images lie 16.1 Å apart, and corrected them likewise. That changed their energies by −0.04 eV at +2, −0.01 eV at +1, 0.00 eV at 0, −0.07 eV at −1, −0.17 eV at −2 and +0.01 eV at −3. The results include those changes, while the structures, the relaxation that follows a capture and the energy of any state that wasn't run there are the first cell's. Counting from the valence-band top, the first cell alone gave (+2/+1) at 1.03 eV; (+1/0) at 1.58 eV; (0/−1) at 1.88 eV; (−1/−3) at 2.76 eV.", "Not every state passed its checks in the larger supercell: at a charge of +3, not every run there finished and came to rest. So that cell gives no settled energy at a charge of +3. Any figure for that charge is only rough, and takes its change from the nearest states that passed, as −0.04 eV at +3.", "The structure changes from the first supercell to the larger, by about 0.7 Å at a charge of −2. So the energy at such a charge is that of the new form, while any structure that is described for it is the first cell's, which a larger crystal may not have.", "The level (−1/−3) takes more than one electron at once (negative U), and there the charge −2 lies 0.13 eV higher.", "At a charge of −3, its 4 nearest O (at first 1.82 to 1.86 Å away) move about 0.45 Å outwards. At a charge of −1, one O atom nearby moves 1.7 Å, and then has 1 O at 1.49 Å, while 2 other O atoms move 0.9 to 1.0 Å. At a charge of 0, with one unpaired electron and 77% of the atoms' spin on two O, one O atom nearby moves 1.7 Å, into the empty site, and then has 1 O at 1.40 Å, while 2 other O atoms move 0.9 to 1.0 Å. At a charge of +1, one O atom nearby moves 1.8 Å, into the empty site, and then has 2 O at 1.44 to 1.49 Å. At a charge of +2, with one unpaired electron and 70% of the atoms' spin on one O, one O atom nearby moves 1.9 Å, into the empty site, and then has 2 O at 1.41 to 1.48 Å.", "No figures are given for its capture of a hole at a charge of −3, since one of its two states has another structure in the larger supercell, but the atoms' relaxation between them was calculated only in the smaller one.", "At a charge of −1 at least one starting structure didn't settle, or rearranged the whole cell, and is left out. At a charge of −1 or above, the vacancy's holes can bond the anions around it in many ways. So further starting structures brought those anions together, or moved one towards the empty site. The most promising new structures, if any, were also relaxed in r²SCAN, and count where it finds them clearly lower. A still lower one isn't ruled out.", "The levels on the other sites are only for information, and are from r²SCAN's energies in the first supercell, counted from HSE06's valence-band top. On Ga4 it costs 0.43 eV more in mid-gap, and has (+3/+2) at 0.46 eV; (+2/+1) at 1.35 eV; (+1/0) at 1.53 eV; (0/−1) at 2.01 eV; (−1/−3) at 2.29 eV. On Ga2 it costs 0.64 eV more in mid-gap, and has (+2/+1) at 1.13 eV; (+1/0) at 1.80 eV; (0/−1) at 2.04 eV; (−1/−3) at 2.53 eV, though that isn't settled. On Ga2 the levels aren't settled, since at a charge of +3 a run didn't finish or didn't settle. Another site is within 0.1 eV of the cheapest somewhere in the gap, and its deepest level may differ from the reported site's by over 0.25 eV, so the real crystal may have both sites' levels. So a lower state on another site may have been missed.", "This method gives each carrier all of its band edge's move from r²SCAN to HSE06, or none of it, though a carrier may really take a part. Carriers that several atoms near the defect share, or that spread widely only in the larger supercell, are given none, which may leave the calculated state too low at a charge of +3 and 0. So the energy at a charge of +3 turns on that, and isn't settled.", "A separate search, for the crystal's doping limits, found this defect lower in the first supercell, with a formation energy at the valence-band top of 11.54 eV at a charge of −3, though perhaps on another site. So a stable charge or a level may be missing or wrong here.", "These numbers aren't settled, and are only for information. With the Fermi level at the valence-band top, the formation energy came out at 2.10 eV at a charge of +3.", "O₂ is taken as no richer than at 1000 K and 1 bar, and all else is at 0 K. With the Fermi level less than 0.51 eV below the conduction-band bottom its energy is below zero, so it would form until it had pushed the Fermi level back.", "The size correction reaches 1.8 eV in the first supercell, so the energy at a charge of −3 is less sure. By this method, the last hole at a charge of +2 is bound hardly more deeply, if at all, than one that traps itself in the perfect crystal, which gains 1.16 eV with its self-interaction avoided. So it may belong or pass to the host, and that charge may not be stable. The charge 0 is stable by only 0.11 eV, which is within this method's error, so it may not be stable at all. Only the nearest neighbours are listed, so longer bonds may be left out. An element's sites are numbered in the order in which the structure lists them. HSE06 often makes so wide a gap too narrow, by a few tenths of an eV or, in the widest, by over 2 eV, so levels may lie further from one edge or both than is given, and one just inside the true gap may be missed. The edges' error also passes into the formation energies of charged states, and of those with a shallow or localised carrier."]}, "run_times": {"this_property": ["Our DFT code, r²SCAN single point (56 atoms, 16 k-points): 11 s on 16 vCPUs (AMD EPYC).", "Our DFT code, HSE06 single point with band energies (56 atoms, 8 k-points, bands at 5 k-points): 5.8 min on 32 vCPUs (AMD EPYC).", "Our DFT code, r²SCAN single point with band energies (56 atoms, 36 k-points, bands at 4 k-points): 20 s on 16 vCPUs (AMD EPYC).", "Our DFT code, r²SCAN DFPT Γ-point phonons, permittivity and Born charges with their ground state (56 atoms, 16 k-points, further k-points of its own for the field's response): 9.4 min on 16 vCPUs (AMD EPYC).", "pydefect, finite-size charge corrections, 191 runs: 2 to 4 s each on 4 vCPUs, summing to 8.3 min.", "Its runs, timed or not, include those on the perfect crystal, and any on an element, but not those behind its hull of competing phases."]}}